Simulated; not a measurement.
{"material": "amorphous Zn₄₁In₃₈Sn₂₁ oxide", "nominal_atomic_percent": {"In": 15.83, "O": 58.33, "Sn": 8.75, "Zn": 17.08}, "how_its_cells_were_made": "The learned potential PET-MAD-S 1.6 cooled 6 melts of about 101 atoms (starting temperature 3400 to 3800 K) at 75 to 83 K/ps, with its pressure corrected to DFT's, to 45% of their starting temperature, and then to 300 K in a few ps. VASP, in r²SCAN+rVV10 without spin, then relaxed each glass's atoms and volume at 0 K. Springs kept the hot anions from pairing. So fast a quench leaves more disorder than a real glass has, and the composition may really crystallise or unmix.", "cell": "Number 2 of 6. One cell's values scatter about the glass's.", "atoms_in_the_cell": {"In": 16, "O": 59, "Sn": 9, "Zn": 17}, "structure": {"method": "A learned potential's quench, last relaxed in r²SCAN+rVV10 by our DFT code.", "cubic_cell_side_angstrom": 10.8, "positions_angstrom": {"In": [[9.01, 6.71, 4.58], [9.44, 1.04, 9.7], [7.03, 0.07, 7.23], [8.89, 4.13, 7.05], [1.78, 1.41, 9.39], [0.25, 4.22, 9.58], [6.12, 7.73, 2.46], [2.56, 8.76, 1.58], [2.61, 4.56, 7.01], [4.72, 10.74, 4.23], [9.51, 9.52, 1.59], [3.87, 1.0, 1.17], [0.59, 4.12, 4.41], [4.15, 10.21, 9.28], [10.67, 8.03, 9.91], [3.66, 3.4, 4.01]], "O": [[0.2, 2.16, 10.55], [5.62, 0.89, 2.37], [5.29, 10.15, 6.23], [3.43, 10.28, 2.59], [8.4, 9.19, 6.27], [6.05, 4.03, 9.84], [0.73, 8.71, 5.79], [2.17, 3.07, 5.48], [7.54, 0.92, 5.24], [9.82, 7.45, 1.01], [9.26, 8.49, 3.61], [5.09, 2.12, 4.7], [6.28, 9.22, 3.86], [3.3, 2.7, 10.54], [2.31, 4.84, 3.09], [10.77, 2.39, 3.12], [10.21, 6.03, 9.39], [3.56, 1.19, 8.16], [8.54, 0.24, 2.77], [4.81, 3.89, 2.06], [1.52, 5.79, 5.52], [10.06, 5.4, 3.35], [6.62, 7.16, 6.35], [10.29, 8.37, 7.94], [5.04, 6.8, 8.57], [4.1, 7.3, 2.58], [8.99, 0.45, 7.83], [10.12, 0.12, 4.95], [1.77, 7.77, 10.72], [6.91, 4.43, 6.55], [9.15, 3.34, 8.89], [7.82, 7.1, 9.23], [1.06, 0.29, 7.63], [7.13, 9.17, 0.93], [6.4, 1.91, 7.92], [0.89, 4.59, 0.84], [4.43, 8.44, 10.63], [7.21, 6.17, 3.6], [6.62, 6.55, 0.77], [2.02, 6.2, 8.19], [5.33, 0.86, 10.37], [9.95, 9.95, 10.43], [1.47, 7.48, 3.04], [2.59, 10.69, 10.65], [3.32, 8.77, 7.98], [0.7, 10.01, 2.32], [2.66, 2.26, 2.41], [4.45, 3.84, 7.63], [3.68, 7.99, 5.43], [4.27, 5.21, 5.01], [9.89, 3.15, 5.58], [2.65, 0.21, 5.01], [9.49, 6.11, 6.47], [8.83, 4.38, 0.84], [7.85, 3.17, 3.51], [8.09, 1.63, 0.31], [6.11, 9.37, 8.57], [1.46, 3.26, 8.25], [3.62, 5.51, 0.03]], "Sn": [[4.87, 2.47, 9.13], [2.98, 6.59, 4.13], [2.81, 4.06, 1.21], [5.08, 8.25, 6.92], [8.06, 9.92, 4.41], [10.31, 10.08, 6.83], [9.15, 1.8, 4.22], [6.39, 8.07, 10.15], [3.23, 7.05, 9.54]], "Zn": [[0.61, 6.99, 6.93], [2.5, 9.43, 6.21], [5.84, 2.78, 6.3], [5.44, 5.07, 0.63], [6.13, 5.67, 5.19], [0.34, 6.27, 1.89], [7.77, 3.34, 10.33], [10.32, 3.07, 1.38], [5.91, 5.15, 8.12], [1.61, 0.7, 3.24], [8.24, 4.8, 2.59], [8.71, 6.12, 10.72], [8.38, 7.54, 7.46], [6.91, 0.33, 1.05], [0.47, 9.0, 3.94], [6.18, 2.57, 2.97], [2.27, 1.41, 6.5]]}}, "density": {"method": "The volume that VASP's r²SCAN+rVV10 gave after the learned potential's quench.", "known_error": "It was 4% from the measured density (root mean square) in 45 oxide glasses and dense films.", "g_per_cm3": 6.54}, "thermal_conductivity": {"method": "Calculated by the harmonic theory of Allen and Feldman, in r²SCAN+rVV10 without spin, by our plane-wave PAW DFT code. That relaxed the cell's atoms again at its volume, to 0.003 eV/Å, and found its force constants by perturbation theory, at 500 eV and Γ. They were interpolated to 4×4×4 wavevectors, with the long-ranged forces of the Born charges. A mode's diffusivity sums its couplings to the others by the heat flux, and we gave that sum's delta function a Gaussian's standard deviation of 0.99 meV, which is four spacings of the lower half of the modes. The modes have Bose–Einstein statistics, and the structure is frozen at every temperature. Anharmonicity, the long free paths of sound waves, any electrons' heat and a film's interfaces are left out.", "known_error": "It usually reads low, and it failed its check on films. For about 55 bulk oxide glasses at room temperature, it gave a median 0.8 of the measured value, and 0.65 to 1.1 for eight in ten. About a quarter of those were measured as diffusivities, which we multiplied by our own heat capacities. For 19 oxide and nitride films the median was 0.8 too, but that range was 0.5 to 1.6, and it predicted the changes between one laboratory's films no better than assuming none. In–Zn and In–Ga–Zn oxides read 0.45 to 0.75, and no oxide of Hf or Zr could be checked. Other temperatures are nearly unchecked, and the cold values can be much lower still, as Si₃N₄'s was at 100 K.", "at_300_k_w_per_m_k": 0.785, "along_x_y_and_z_at_300_k_w_per_m_k": [0.753, 0.81, 0.793], "by_temperature_w_per_m_k": {"100 K": 0.457, "150 K": 0.589, "200 K": 0.68, "250 K": 0.742, "300 K": 0.785, "400 K": 0.837, "500 K": 0.865, "600 K": 0.881}}, "dielectric_response": {"method": "Perturbation theory in r²SCAN+rVV10 by our DFT code, on a shifted 2×2×2 mesh, with the ions' part from the harmonic modes at Γ. One soft mode can dominate that part in a cell.", "known_error": "These weren't themselves checked against measurements. In 356 oxide cells both constants were a median 2% above those of a method in VASP, whose static constant erred by about 25% against measured oxides. That one was 1.6 to 1.8 times too high for five of nine films with much La or Zr, and only 0.4 to 0.6 of the four highest measured constants, those of Nb₂O₅, SrTa₂O₆, LaLuO₃ and a bismuth borate.", "electronic_dielectric_constant": 4.38, "static_dielectric_constant": 15.7, "mean_born_charges_e": {"In": 3.24, "O": -2.12, "Sn": 3.99, "Zn": 2.2}}, "run_times": ["r²SCAN+rVV10 relaxation, perturbation theory with a field and Allen–Feldman sums in our DFT code (101 atoms): 599 s on 16 vCPUs (AMD EPYC)."]}